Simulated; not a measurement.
{"step": "Si–O + H₂O → Si–OH + H–O", "site": "one of the stack's own Si–O bonds", "place": "1.7 Å into the amorphous SiO₂ from interface 1, β-Ga₂O₃(-201) under amorphous SiO₂", "stack": "amorphous SiO₂ on β-Ga₂O₃(-201)", "series": ["the reactions of one bond (at Si182–O220, one of the stack's own Si–O bonds) in a stack of amorphous SiO₂ on β-Ga₂O₃(-201), by the reagent", "the step X–Y + H₂O → X–OH + H–Y (X and Y are the bond's own atoms), at the bonds of one interface in a stack of amorphous SiO₂ on β-Ga₂O₃(-201), at interface 1, β-Ga₂O₃(-201) under amorphous SiO₂"], "model": "The clean cell has 249 atoms and is 10.6 × 10.6 Å in the plane. It repeats 14 Å of β-Ga₂O₃ and 13 Å of amorphous SiO₂, with no vacuum. The periodic stack has 14 Å of β-Ga₂O₃(-201), at its own lattice, and 13 Å of amorphous SiO₂, with two abrupt interfaces and no hydrogen. The glass was melted and quenched between the crystal's faces, with springs to keep the crystal whole, on the learned potential NEP89, and then annealed on the learned potential PET-MAD, while a restraint kept the layers from polarising along the normal. This one was chosen from 8 that r²SCAN relaxed, by their energies, gaps, built-in fields and odd coordinations. r²SCAN aged it by keeping whichever of 210 local disturbances lowered it, and relaxed its atoms and its period. In r²SCAN its highest filled orbital is a tail state, mostly on one O atom. It is one model of many possible local structures. In HSE06 the clean stack has filled states on O up to 0.4 eV over the crystal's valence edge, which can take a hole from a defect.", "method": "Plane-wave PAW DFT in our DFT code, with waves that fade out about a cutoff of 510 eV and end at 561, the one k-point (¼, ¼, ¼) and 0.01 eV of Gaussian smearing. A model of springs sketched routes for this step, with its possible partners and the sides from which they meet. PET-MAD and another learned potential followed those, and proposed 4 routes. The meta-GGA r²SCAN took a single point at each one's top, and relaxed the ends of each, with all atoms free in a fixed lattice. It ran a climbing-image nudged elastic band of five inner images on 2 of them, and the one with about the lowest top is given, with a preference for the named bonds and for low ends. The screened hybrid HSE06 then relaxed that route's ends and band again. The values in the double range-separated hybrid HISS are single points on HSE06's structures. The values in r²SCAN+rVV10 and the GGA RPBE are single points on r²SCAN's structures. The periodic images of each stage's fitted dipole are removed by this study's own model of layered dielectrics. Every functional's start, top and end were solved with a search for lower electronic states. This is one step at one site of one model, and another mechanism can be lower. The energies have no vibrations, tunnelling or temperature.", "known_errors": "Against 10 measured activation energies of H₂'s reaction with dangling bonds and of the H's loss, with zero-point terms, HSE06 was 0.35 eV off on average (16% of their size). That missed our marks, but beat predicting no change between like cases. The others' mean misses were: HISS 0.36 eV (17%), r²SCAN 0.39 eV (18%). At the Si and Ge of a channel, its barriers counted from H₂ in the gas were on average 0.33 eV too low (21%), and its energies to free an H atom 0.48 eV too high (18%). Some of the measured barriers count from H₂ dissolved in the oxide, which could move that first error by 0.1 eV (6%) either way. Those are all in Si, SiGe, SiC or SiO₂, and no other material's, passivant's or step's energy was checked. In 162 cases drawn at random, a wider search from another seed found a top over 0.1 eV lower in r²SCAN for 11, by up to 1.05 eV (65% of its barrier). In 124 cases, VASP's r²SCAN barrier on the same structures differed by 0.01 eV on average (0.9%).", "notes": ["In HSE06 and r²SCAN the step between the relaxed ends differs from its name, as O203–H252 also forms and Si182–O250 is bonded at both ends."], "conventions": "The reaction energy is the end's less the start's. Each is this route's own local minimum, with the reactants or the products side by side, and their lowest form can lie well under it. Atoms keep their numbers in the clean stack, but for added ones and the site's own H, which follow those, and z runs across the layers. Each near atom is given in one periodic image, so a bond may cross the cell's edge. An IAO charge is an atom's charge in our DFT code's intrinsic atomic orbitals.", "bonds_in_HSE06": {"broken": ["Si182–O220", "O250–H252"], "formed": ["O203–H252", "O220–H252"]}, "barrier_eV": {"HSE06": 0.07, "HISS": 0.02, "r²SCAN": 0.07, "r²SCAN+rVV10": 0.08, "RPBE": 0.12}, "reverse_barrier_eV": {"HSE06": 1.11, "HISS": 1.13, "r²SCAN": 1.11, "r²SCAN+rVV10": 1.11, "RPBE": 1.08}, "reaction_energy_eV": {"HSE06": -1.04, "HISS": -1.11, "r²SCAN": -1.04, "r²SCAN+rVV10": -1.03, "RPBE": -0.96}, "eV over the neutral site alone and H₂O in the gas": {"start": {"HSE06": 0.79, "HISS": 0.72, "r²SCAN": 0.57, "r²SCAN+rVV10": 0.35, "RPBE": 1.54}, "top": {"HSE06": 0.86, "HISS": 0.74, "r²SCAN": 0.64, "r²SCAN+rVV10": 0.42, "RPBE": 1.66}, "end": {"HSE06": -0.25, "HISS": -0.4, "r²SCAN": -0.47, "r²SCAN+rVV10": -0.68, "RPBE": 0.58}}, "agreement_of_the_functionals": {"spread_of_the_barrier": "0.10 eV, or 143% of HSE06's barrier", "all_give_the_reaction_energy_one_sign": true}, "paths": {"HSE06": {"distance_along_it_angstrom": [0.0, 0.96, 1.65, 2.18, 2.75, 3.4, 4.0], "uncorrected_energy_eV": [0.0, 0.07, -0.02, -0.38, -0.58, -0.9, -1.05], "lengths_angstrom": {"Si182–O220": [1.98, 2.51, 2.73, 2.81, 2.82, 2.74, 2.81], "O203–H252": [2.74, 2.69, 2.73, 2.53, 2.1, 1.52, 1.28], "O220–H252": [2.32, 1.91, 1.4, 1.01, 0.97, 1.01, 1.09], "O250–H252": [1.0, 0.98, 1.06, 1.52, 1.97, 2.57, 2.87]}}, "r²SCAN": {"distance_along_it_angstrom": [0.0, 0.98, 1.84, 2.26, 2.77, 3.59, 4.03], "uncorrected_energy_eV": [0.0, 0.07, -0.12, -0.41, -0.59, -1.0, -1.05], "lengths_angstrom": {"Si182–O220": [1.99, 2.52, 2.74, 2.82, 2.8, 2.74, 2.8], "O203–H252": [2.74, 2.68, 2.67, 2.45, 2.05, 1.37, 1.26], "O220–H252": [2.32, 1.91, 1.19, 1.0, 0.97, 1.05, 1.11], "O250–H252": [1.01, 0.98, 1.22, 1.6, 2.02, 2.76, 2.89]}}}, "hydrogen's_vibrations_in_r²SCAN": {"moving_atoms_with_all_others_held": ["H252"], "harmonic_modes_per_cm": {"start": [1069, 1168, 2868], "top": [892, 994, 3315], "end": [1067, 1399, 1580]}, "note": "The top's unstable mode needs atoms that are held here, so it isn't among these, and the top's zero-point term keeps a mode too many.", "zero_point_energy_to_add_eV": {"barrier": {"H": 0.006, "D": 0.004}, "reverse_barrier": {"H": 0.072, "D": 0.051}, "reaction_energy": {"H": -0.066, "D": -0.046}}}, "rates": {"about": "Estimates as (kT/h) exp(−barrier/kT), with any zero-point term above, and with no entropy or tunnelling. They are for atoms that already lie as at that end, so the supply of a reactant isn't in them. A barrier under 0.15 eV has none, nor has a path with no top between its ends, or an end that is held or that lies over a dip. The isotope ratio is from the harmonic partition functions of the modes above. An error of 0.1 eV is a factor of 18 at 125 °C, and of 6 at 400 °C.", "reverse at 125 °C": {"log10_per_second": {"HSE06": -2.0, "HISS": -2.3, "r²SCAN": -2.0, "r²SCAN+rVV10": -2.0, "RPBE": -1.7}, "spread_in_decades": 0.6, "rate_over_that_with_D_for_every_moving_H": 0.5}, "reverse at 400 °C": {"log10_per_second": {"HSE06": 4.3, "HISS": 4.1, "r²SCAN": 4.3, "r²SCAN+rVV10": 4.3, "RPBE": 4.5}, "spread_in_decades": 0.4, "rate_over_that_with_D_for_every_moving_H": 0.7}}, "electrons_in_HSE06": {"gap of β-Ga₂O₃, eV": 4.19, "start": {"iao_charges": {"O250": -0.66, "H251": 0.4, "H252": 0.4, "Si182": 1.76, "O220": -0.85}}, "top": {"iao_charges": {"O250": -0.63, "H251": 0.42, "H252": 0.42, "Si182": 1.8, "O220": -0.9}}, "end": {"iao_charges": {"O250": -0.85, "H251": 0.39, "H252": 0.38, "Si182": 1.78, "O220": -0.79}}}, "ends_in_HSE06": {"start": [{"atom": "O250", "bonds_angstrom": {"H251": 0.992, "H252": 1.0, "Si182": 1.777}, "bond_angles_degrees": [100.9, 115.0, 118.7]}, {"atom": "H251", "bonds_angstrom": {"O250": 0.992}}, {"atom": "H252", "bonds_angstrom": {"O250": 1.0}}, {"atom": "Si182", "bonds_angstrom": {"O215": 1.612, "O224": 1.644, "O228": 1.678, "O250": 1.777, "O220": 1.979}}, {"atom": "O220", "bonds_angstrom": {"Si174": 1.643, "Ga59": 1.928, "Si182": 1.979}, "bond_angles_degrees": [102.1, 123.7, 130.9]}], "end": [{"atom": "O250", "bonds_angstrom": {"H251": 0.965, "Si182": 1.63}, "bond_angles_degrees": [114.1]}, {"atom": "H251", "bonds_angstrom": {"O250": 0.965}}, {"atom": "H252", "bonds_angstrom": {"O220": 1.09, "O203": 1.276}, "bond_angles_degrees": [169.6]}, {"atom": "Si182", "bonds_angstrom": {"O215": 1.599, "O228": 1.626, "O250": 1.63, "O224": 1.653}, "bond_angles_degrees": [101.0, 105.9, 109.8, 112.1, 112.4, 114.5]}, {"atom": "O220", "bonds_angstrom": {"H252": 1.09, "Si174": 1.662, "Ga59": 1.924}, "bond_angles_degrees": [98.2, 111.7, 142.2]}]}, "near_atoms_in_HSE06_angstrom": {"start": {"H252": [0.13, 0.34, 0.4], "O250": [-0.76, -0.1, 0.53], "H251": [-1.2, 0.56, 1.13], "O184": [1.32, 1.04, 0.99], "O220": [0.13, -0.99, -1.51], "Si182": [-1.71, -0.56, -0.89], "O206": [1.52, -1.5, 0.83], "O224": [-1.48, 0.77, -1.83], "Si174": [1.15, -1.99, -0.71], "Si168": [1.8, -0.27, 1.85], "O203": [1.84, 1.13, -1.59], "Si171": [1.91, 1.95, -0.27], "O228": [-3.06, -0.22, 0.03], "O213": [-2.31, 1.47, 1.9], "O215": [-2.17, -1.99, -1.47], "O222": [0.26, -3.32, -0.56], "Ga59": [0.06, -0.47, -3.37], "Si159": [-3.26, 0.17, 1.56], "O189": [2.48, -2.14, -1.58], "O234": [-2.7, -1.01, 2.5], "O197": [-1.75, -3.13, 1.27], "O202": [-0.48, 3.23, 2.07], "Si158": [-2.49, 1.81, -2.54], "Si175": [-2.08, 3.08, 1.84], "O149": [0.58, 1.15, -3.96], "Ga58": [2.33, 1.52, -3.32], "O141": [-1.64, -0.94, -3.95], "O137": [1.16, -1.69, -4.23]}, "top, those over 0.1 Å from the start": {"H252": [0.0, 0.0, 0.0], "O250": [-0.84, -0.27, 0.42], "H251": [-1.08, 0.45, 1.05], "O220": [0.32, -1.0, -1.6], "Si182": [-2.03, -0.51, -0.86], "O228": [-3.26, -0.16, 0.12], "Si159": [-3.27, 0.21, 1.69], "O189": [2.57, -2.3, -1.54]}, "end, those over 0.1 Å from the start": {"H252": [1.11, 0.16, -1.55], "O250": [-0.83, -0.62, 0.42], "H251": [-0.37, 0.22, 0.58], "O184": [1.19, 1.07, 1.02], "O220": [0.65, -0.81, -1.72], "Si182": [-1.97, -0.53, -0.74], "O206": [1.68, -1.46, 0.8], "O224": [-1.52, 0.71, -1.73], "Si174": [1.26, -1.97, -0.7], "O203": [1.77, 1.25, -1.55], "Si171": [1.81, 2.03, -0.16], "O228": [-3.27, -0.1, 0.13], "O213": [-2.26, 1.56, 2.01], "O222": [0.16, -3.13, -0.64], "Ga59": [0.08, -0.54, -3.54], "Si159": [-3.17, 0.26, 1.71], "O189": [2.6, -2.38, -1.49], "O234": [-2.61, -0.97, 2.57], "O197": [-1.85, -3.16, 1.27], "O202": [-0.47, 3.45, 2.14], "O137": [1.19, -1.75, -4.33]}}, "other_routes_in_r²SCAN": ["Its top lies 0.29 eV over the given one's, and in it Si168–O250 also breaks and O203–H252 also forms."], "run_times": ["r²SCAN relaxation in our DFT code (249 atoms): 51 s on 16 vCPUs (AMD EPYC).", "r²SCAN single point with a search for lower states in our DFT code, 4 runs (249 to 252 atoms): 101 to 419 s each on 16 vCPUs (AMD EPYC, Intel Xeon).", "sketches of the reaction's routes from a model of springs: 4 s on 2 vCPUs (AMD EPYC).", "searches for saddles and their ends with a learned potential, and not DFT (252 atoms): 83 s on one shared H100.", "r²SCAN single point in our DFT code, 4 runs (252 atoms): 38 to 119 s each on 16 vCPUs (AMD EPYC, Intel Xeon).", "r²SCAN relaxation of a reaction's end in our DFT code, 8 runs (252 atoms): 94 to 150 s each on 16 vCPUs (AMD EPYC, AMD EPYC 9755).", "search of the reaction's routes with the learned potential PET-MAD (252 atoms): 1,150 s on 16 vCPUs (AMD EPYC).", "r²SCAN elastic band in our DFT code, 2 runs (252 atoms): 1,397 to 1,635 s each on 16 vCPUs (AMD EPYC, Intel Xeon).", "HSE06 relaxation in our DFT code (249 atoms): 293 s on 16 vCPUs (AMD EPYC).", "HSE06 single point with a search for lower states in our DFT code (249 atoms): 37 s on one H200.", "HSE06 relaxation of a reaction's end in our DFT code, 2 runs (252 atoms): 349 to 543 s each on 16 vCPUs (AMD EPYC, Intel Xeon).", "HSE06 elastic band in our DFT code (252 atoms): 81 s on one H100.", "HSE06 single point with a search for lower states in our DFT code, 3 runs (252 atoms): 36 s each on one H100.", "HISS single point with a search for lower states in our DFT code, 4 runs (249 to 252 atoms): 50 to 61 s each on one H100.", "RPBE single point with a search for lower states in our DFT code, 4 runs (249 to 252 atoms): 102 to 153 s each on 16 vCPUs (AMD EPYC, Intel Xeon, Intel Xeon 6975P-C).", "r²SCAN+rVV10 single point with a search for lower states in our DFT code, 4 runs (249 to 252 atoms): 106 to 383 s each on 16 vCPUs (AMD EPYC, Intel Xeon).", "r²SCAN displacements of hydrogen in our DFT code, 3 runs (252 atoms): 140 to 269 s each on 16 vCPUs (AMD EPYC, Intel Xeon 6975P-C)."]}